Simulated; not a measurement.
{"formula": "Bi2Se", "space_group": "P-3m1", "property": "Bader charges", "method": {"name": "r²SCAN+rVV10, with Bader's analysis of the density", "program": "our DFT code", "known_error": "In our tests on over 100 crystals, our DFT code's and VASP's mean charges of an element differed by 0.01 e in the median, and by about 0.3 e at most, in perchlorates, where our DFT code's match a calculation with all the electrons."}, "notes": ["Sites are numbered by element in the order of the structure's list, and are given only where an element's atoms differ by 0.05 e or more.", "A Bader charge is not an oxidation state: in a salt it's usually smaller, and in an alloy it also counts how the atoms share the space.", "Our own script averages the atoms' charges, and gives any maximum of the density on a bond between two like atoms of a non-metal or metalloid to those atoms.", "Electrons between the atoms, as in an electride, count as an atom's unless the density has a maximum there.", "The values leave out spin–orbit coupling."], "caution": "The crystal's structure or ground state is in some doubt; see the notes after the results.", "structure": {"cell": {"a": 4.219, "c": 24.126}, "sites": [["Bi", "2c", 0, 0, 0.1301], ["Bi", "2d", "1/3", "2/3", 0.054], ["Bi", "2d", "1/3", "2/3", 0.2937], ["Bi", "2d", "1/3", "2/3", 0.5378], ["Se", "2c", 0, 0, 0.3616], ["Se", "2d", "1/3", "2/3", 0.7774]], "relaxed_in": "r²SCAN+rVV10", "starting_structure": "a calculated one from the Materials Project"}, "values": {"mean_charges_e": {"Bi": 0.4, "Se": -0.8}, "charges_of_unlike_sites_e": {"Bi1": 0.36, "Bi2": -0.08, "Bi3": 1.1, "Bi4": 0.21}, "mean_basin_volumes_Å3": {"Bi": 30.8, "Se": 31.4}}, "ground_state": {"method": "r²SCAN+rVV10", "program": "our DFT code", "energy_above_hull_meV_per_atom": 58, "magnetic_order": "none"}, "notes_on_the_results": {"notes": ["The remaining notes are on the crystal's structure and ground state.", "Learned potentials relaxed some other structures of this formula and put them higher, and DFT didn't calculate them, so one may still be lower."]}, "run_times": {"this_property": ["Our DFT code, r²SCAN+rVV10 single point with Bader charges (12 atoms, 288 k-points): 14 s on 16 vCPUs (AMD EPYC)."]}}